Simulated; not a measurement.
{"formula": "SrCaAt4", "space_group": "P2/m", "property": "band gap", "method": {"name": "HSE06, without phonons or spin–orbit coupling, but for the values that name the coupling", "program": "dft", "known_error": "We have no test against measurement on compounds of At, and in our tests on ten ionic halides to which it gave 4 to 6 eV, HSE06 was 1.1 to 2.6 eV narrower than the measured band gap."}, "notes": ["The change that spin–orbit coupling makes to the gap is from HSE06 made self-consistent with it.", "The remaining notes are on the crystal's structure and ground state.", "Nearly all the compounds of At from which the hull is built are copies of like elements' compounds, so a missing competing phase is likelier than usual.", "Spin–orbit coupling, left out unless a result names it, is strong in At. In our r²SCAN tests it raised four astatides' formation energies by 0.2 eV per At atom, lowered KAtF₄'s by as much, and narrowed the astatides' gaps by up to 0.9 eV."], "values": {"band_gap_eV": 3.71, "gap_type": "direct", "valence_top_at": "Γ", "conduction_bottom_at": "Γ", "least_direct_gap_eV": 3.71, "band_gap_with_spin_orbit_eV": 2.77, "least_direct_gap_with_spin_orbit_eV": 2.77}, "structure": {"cell": {"a": 7.222, "b": 4.662, "c": 8.115, "beta": 90.17}, "sites": [["Sr", "1a", 0, 0, 0], ["Ca", "1f", 0, 0.5, 0.5], ["At", "2m", 0.2585, 0, 0.3445], ["At", "2n", 0.2673, 0.5, 0.8217]], "relaxed_in": "r²SCAN+rVV10", "starting_structure": "a guess, made by putting other elements into another crystal's structure, with its cell estimated from like compounds, by learned potentials and a fit to DFT's volumes"}, "ground_state": {"method": "r²SCAN+rVV10", "program": "dft", "energy_above_hull_meV_per_atom": 4, "band_gap_eV": 3.4, "band_gap_with_spin_orbit_eV": 2.55, "magnetic_order": "none"}, "run_times": {"this_property": ["HSE06 single point with band energies (6 atoms, 24 k-points, bands at 2 k-points): 34 s on 16 vCPUs (Intel Xeon).", "HSE06 single point (6 atoms, 18 k-points): 15 s on 16 vCPUs (Intel Xeon).", "HSE06+SOC single point (6 atoms, 18 k-points): 3.4 min on 16 vCPUs (Intel Xeon).", "Together these used 68 vCPU-minutes."]}}